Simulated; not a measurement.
{"formula": "HfMnAs", "space_group": "Pnma", "property": "altermagnetism and spin splitting", "method": {"name": "r²SCAN", "program": "The DFT code and BoltzTraP2 26.3.1", "known_error": "Its classing of a given order agreed with a second analysis for all 137 antiferromagnets in our tests, and r²SCAN overstated the largest splitting by 40% in the one metal that we set against photoemission (Yang et al., arXiv:2405.12575)."}, "notes": ["The remaining notes are on the crystal's structure and ground state.", "r²SCAN can give a metal moments that are too large, or that the real one lacks, and can choose the wrong order."], "values": {"is_altermagnet": true, "largest_spin_moment_within_a_sphere_μB": 2.92, "wave_type": "d", "mean_splitting_in_the_top_1_eV_of_filled_states_eV": 0.078, "mean_splitting_in_the_bottom_1_eV_of_empty_states_eV": 0.099, "largest_splitting_in_those_filled_states_eV": 0.435, "largest_spin_polarisation_of_a_current_percent": 30, "is_clearly_below_other_sorts_of_order": null, "best_other_order_less_best_altermagnet_meV_per_magnetic_atom": 15}, "structure": {"cell": {"a": 6.587, "b": 3.699, "c": 7.849}, "sites": [["Hf", "4c", 0.039, 0.25, 0.1697], ["Mn", "4c", 0.1365, 0.25, 0.5603], ["As", "4c", 0.2613, 0.25, 0.8668]], "relaxed_in": "r²SCAN", "starting_structure": "a calculated one, made by putting other elements into a structure from the Materials Project or the Crystallography Open Database and relaxing it with the learned potential PET-OMat"}, "ground_state": {"method": "r²SCAN", "program": "dft", "energy_above_hull_meV_per_atom": 5, "magnetic_order": "antiferromagnetic"}, "notes_on_the_results": {"notes": ["In the calculated order, spins are parallel out to 3.70 Å, and opposed in all of the Mn–Mn pairs at 4.44 Å and in all at 4.59 Å. The real crystal's pattern can be another.", "It is an altermagnet, of d-wave type. No translation or inversion takes one spin's atoms to the other's, but a twofold screw rotation does. So the two spins' bands are split, with a sign that changes across two surfaces through Γ. Of the orders that were searched, the best that isn't an altermagnet lies 15 meV per Mn higher. An order that alternates from cell to cell is no altermagnet. For each of the 7 distinct ways to double the cell, the one that is most like this order was also run, with no atom moved from this order's own relaxed structure. The lowest of those, which alternates across the (001) planes, lies 17 meV per Mn higher. The energy that is given for the best other order counts the lowest of the doubled cells too.", "The splittings leave out spin–orbit coupling, and are between each band and the same band of the other spin at its k-point. A mean splitting is over a mesh of 1,009 k-points that is skewed to keep off the planes where symmetry allows no splitting. The largest splitting found in the top 1 eV of the filled states is 0.43 eV, between −0.05 and +0.39 eV from the Fermi level, at a point near k = (0.13, 0.02, 0.28). Bands are paired in order of energy, which understates a splitting where they cross. By BoltzTraP2, at 300 K and with one relaxation time for both spins, a current is polarised by up to 30%, one way roughly along [3 0 2] and the other way roughly along [3 0 −2]. Here k is in the reciprocal axes of the conventional cell.", "The remaining notes are on the crystal's structure and ground state.", "Against the structure on which the magnetic orders were first compared, the lowest one's relaxation shifts atoms by up to 0.05 Å."]}, "run_times": {"this_property": ["r²SCAN single point with band energies (12 atoms, 480 k-points, bands at 504 k-points, spin-polarised): 2.1 min on 16 vCPUs (Intel Xeon).", "BoltzTraP2, band interpolation and Boltzmann transport for one spin (12 atoms, 6 bands, 288 irreducible k-points): 4 s on 16 vCPUs (AMD EPYC).", "r²SCAN single point, 8 runs (spin-polarised): from 17 s (12 atoms, 288 k-points) to 64 s (24 atoms, 144 k-points) on 16 vCPUs, summing to 5.5 min.", "Together these used 2.0 vCPU-hours."]}}